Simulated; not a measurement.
{"formula": "ThP2", "space_group": "Pnma", "property": "surface energy and work function", "of": {"face": "(1 0 2)", "termination": "half a plane of P, with P at 0.30 Å beneath it as cut"}, "method": {"name": "r²SCAN on a slab", "program": "dft", "known_error": "In our r²SCAN tests, work functions were 0.2 eV too low on average and up to 0.7 (37 faces of 16 crystals), and five elements' mean surface energies within 21% of measurement; compounds' are untested."}, "notes": ["The surface stress is rough: in our test on one face of a metal, it went from 0.8 to 1.9 N/m with the mesh and the thickness.", "The cut leaves half of one plane on each side, and a face that ends in a whole plane can have very different values.", "The cut breaks 17.9 Th–P (2.97 to 3.08 Å) and 1.5 P–P (2.39 Å) bonds per nm², for the two new faces together.", "The slab is bare and stoichiometric. A learned potential (PET-OMat) chose its cut and starting positions, from which r²SCAN relaxed it. A reconstruction may have been missed, and no other thickness was tried.", "The values leave out spin–orbit coupling.", "The remaining notes are on the crystal's structure and ground state.", "A real form can lie above another if it is made at high pressure or temperature. DFT can also misrank two forms, as r²SCAN puts rutile above anatase, and hcp Co above bcc."], "caution": "Some of these results are doubtful; see the notes after them.", "values": {"surface_energy_J_per_m2": 0.72, "work_function_eV": 4.77, "tensile_surface_stress_averaged_over_directions_N_per_m": 0.3, "outer_atoms_move_out_from_slab_middle_A": {"P": {"least": -0.97, "greatest": -0.09}}}, "structure": {"cell": {"a": 7.246, "b": 3.868, "c": 9.422}, "sites": [["Th", "4c", 0.2007, 0.25, 0.1533], ["P", "4c", 0.0825, 0.25, 0.4612], ["P", "4c", 0.1035, 0.25, 0.8396]], "relaxed_in": "r²SCAN", "starting_structure": "a calculated one from the Materials Project", "slab": {"atoms": 72, "thickness_A": 11.8, "surface_cell": {"a": 7.74, "b": 17.29, "gamma": 90.0}}}, "ground_state": {"method": "r²SCAN", "program": "dft", "energy_above_hull_meV_per_atom": 29, "magnetic_order": "none"}, "notes_on_the_results": {"notes": ["Relaxing forms new P–P bonds of 2.18 Å in place of severed ones.", "It moves P atoms by up to 2.3 Å, so the values are of a face that has rearranged, and may no longer end as it was cut.", "The final run, on a finer mesh than the relaxation's, leaves forces of up to 0.09 eV/Å, so the moves are rough.", "The remaining notes are on the crystal's structure and ground state.", "Another structure of this formula, one built by analogy with a form of UP₂, in space group I4mm, lies 16 meV per atom below the crystal."]}, "run_times": {"this_property": ["The learned potential PET-OMat, first guess at the structure, which DFT may not use (12 atoms): 9 s on 4 vCPUs (AMD EPYC).", "The learned potential PET-OMat, screening and relaxations of candidate slabs, 3 runs (at most 112 atoms): from 35 s (1 face) to 4.5 min (14 faces) on 16 vCPUs, summing to 6.0 min.", "r²SCAN relaxation in a fixed cell, 3 runs (cell with vacuum): from 81 s (24 atoms, 40 k-points, 8 steps) to 2.5 min (72 atoms, 15 k-points, 7 steps) on 16 vCPUs (AMD EPYC), summing to 5.9 min.", "r²SCAN single point, 6 runs: from 19 s (24 atoms, 392 k-points) to 2.5 min (48 atoms, 56 k-points, cell with vacuum) on 16 vCPUs (AMD EPYC), summing to 6.9 min.", "Together these used 5.0 vCPU-hours.", "These runs were for 3 cuts of its faces together."]}}